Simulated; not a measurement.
{"formula": "Hf5Al2C3", "space_group": "R-3m", "property": "shifts of the vibrations at Γ with pressure", "method": {"name": "harmonic modes at Γ, from force constants by perturbation theory in r²SCAN, in cells with 2% less and more volume, with the shape and atoms relaxed", "program": "The DFT code, with our own scripts for the modes and their slopes", "known_error": "In our only test on a metal, Sb, the slope was nearly twice the measured one, while in 14 insulators without moments, half of 62 measured slopes, all under 10 cm⁻¹ per GPa, were met within 0.4."}, "notes": ["A Grüneisen parameter is −d ln ν/d ln V, and a slope is that times the frequency over the bulk modulus, both at zero pressure and 0 K.", "Under 50 cm⁻¹ neither a Grüneisen parameter nor a slope counts as a value, since a small error in the forces can change them much.", "In our tests, two codes' Grüneisen parameters differed by up to 0.15 for lines above 170 cm⁻¹, and mostly by up to 0.4 for those from 90 to 150, and none under 90 was compared. For a line near 90 cm⁻¹ that pressure softens fast, they were −5.9 and −4.4.", "In our tests on 20 non-magnetic metals in r²SCAN, 1.5 times the k-points along each axis changed the highest line's Grüneisen parameter by 3% or less in 18, and by 10 and 14% in the other two.", "The k-points can move a metal's low modes far: in our tests a denser mesh raised one by half in one metal, and made a large imaginary one real in another.", "The values leave out spin–orbit coupling."], "caution": "Some of these results are doubtful; see the notes after them.", "values": {"highest_mode_slope_cm-1_per_GPa": 3.9, "highest_mode_gruneisen_parameter": 0.96, "least_gruneisen_parameter_of_modes_from_50_cm-1": 0.87, "modes": [{"frequency_cm-1": 49, "symmetry": "Eu", "allowed_in": "infrared", "gruneisen_parameter": null, "slope_cm-1_per_GPa": null, "kinetic_energy_and_motion": "Hf 96%"}, {"frequency_cm-1": 74, "symmetry": "A2u", "allowed_in": "infrared", "gruneisen_parameter": 2.0, "slope_cm-1_per_GPa": 0.9, "kinetic_energy_and_motion": "Hf 97%"}, {"frequency_cm-1": 91, "symmetry": "Eg", "allowed_in": "Raman", "gruneisen_parameter": 1.1, "slope_cm-1_per_GPa": 0.6, "kinetic_energy_and_motion": "Hf 91%"}, {"frequency_cm-1": 129, "symmetry": "Eg", "allowed_in": "Raman", "gruneisen_parameter": 1.1, "slope_cm-1_per_GPa": 0.9, "kinetic_energy_and_motion": "Hf 92%"}, {"frequency_cm-1": 134, "symmetry": "A1g", "allowed_in": "Raman", "gruneisen_parameter": 0.9, "slope_cm-1_per_GPa": 0.8, "kinetic_energy_and_motion": "Hf 93%"}, {"frequency_cm-1": 141, "symmetry": "Eu", "allowed_in": "infrared", "gruneisen_parameter": 1.2, "slope_cm-1_per_GPa": 1.1, "kinetic_energy_and_motion": "Hf 95%"}, {"frequency_cm-1": 173, "symmetry": "Eu", "allowed_in": "infrared", "gruneisen_parameter": 2.09, "slope_cm-1_per_GPa": 2.3, "kinetic_energy_and_motion": "Al 89%"}, {"frequency_cm-1": 174, "symmetry": "Eg", "allowed_in": "Raman", "gruneisen_parameter": 2.08, "slope_cm-1_per_GPa": 2.3, "kinetic_energy_and_motion": "Al 85%"}, {"frequency_cm-1": 181, "symmetry": "A1g", "allowed_in": "Raman", "gruneisen_parameter": 0.87, "slope_cm-1_per_GPa": 1.0, "kinetic_energy_and_motion": "Hf 96%"}, {"frequency_cm-1": 204, "symmetry": "A2u", "allowed_in": "infrared", "gruneisen_parameter": 1.24, "slope_cm-1_per_GPa": 1.6, "kinetic_energy_and_motion": "Hf 94%"}, {"frequency_cm-1": 306, "symmetry": "A2u", "allowed_in": "infrared", "gruneisen_parameter": 2.2, "slope_cm-1_per_GPa": 4.3, "kinetic_energy_and_motion": "Al 88%"}, {"frequency_cm-1": 314, "symmetry": "A1g", "allowed_in": "Raman", "gruneisen_parameter": 2.17, "slope_cm-1_per_GPa": 4.4, "kinetic_energy_and_motion": "Al 90%"}, {"frequency_cm-1": 492, "symmetry": "A2u", "allowed_in": "infrared", "gruneisen_parameter": 1.11, "slope_cm-1_per_GPa": 3.5, "kinetic_energy_and_motion": "C 95%; stretches Hf–C"}, {"frequency_cm-1": 539, "symmetry": "A2u", "allowed_in": "infrared", "gruneisen_parameter": 0.97, "slope_cm-1_per_GPa": 3.4, "kinetic_energy_and_motion": "C 97%; stretches Hf–C"}, {"frequency_cm-1": 575, "symmetry": "Eu", "allowed_in": "infrared", "gruneisen_parameter": 0.99, "slope_cm-1_per_GPa": 3.7, "kinetic_energy_and_motion": "C 96%; stretches Hf–C"}, {"frequency_cm-1": 587, "symmetry": "Eg", "allowed_in": "Raman", "gruneisen_parameter": 0.96, "slope_cm-1_per_GPa": 3.6, "kinetic_energy_and_motion": "C 98%; stretches Hf–C"}, {"frequency_cm-1": 592, "symmetry": "Eu", "allowed_in": "infrared", "gruneisen_parameter": 0.94, "slope_cm-1_per_GPa": 3.6, "kinetic_energy_and_motion": "C 97%; stretches Hf–C"}, {"frequency_cm-1": 625, "symmetry": "A1g", "allowed_in": "Raman", "gruneisen_parameter": 0.96, "slope_cm-1_per_GPa": 3.9, "kinetic_energy_and_motion": "C 99%; stretches Hf–C"}], "bulk_modulus_GPa": 155, "percent_change_of_axes_for_1_percent_of_volume": {"a": 0.31, "c": 0.38}}, "structure": {"cell": {"a": 3.275, "c": 50.915}, "sites": [["Hf", "3a", 0, 0, 0], ["Hf", "6c", 0, 0, 0.1912], ["Hf", "6c", 0, 0, 0.283], ["Al", "6c", 0, 0, 0.0964], ["C", "3b", 0, 0, 0.5], ["C", "6c", 0, 0, 0.3606]], "relaxed_in": "r²SCAN", "starting_structure": "a calculated one, made by putting other elements into a structure from the Materials Project or the Crystallography Open Database and relaxing it with the learned potential PET-OMat"}, "ground_state": {"method": "r²SCAN", "program": "dft", "energy_above_hull_meV_per_atom": 10, "magnetic_order": "none"}, "notes_on_the_results": {"notes": ["If it's really a metal, free electrons largely hide the infrared lines.", "A separate calculation of its harmonic spectrum, by frozen waves, found no imaginary mode at its own wavevectors."]}, "run_times": {"this_property": ["r²SCAN relaxation in a fixed cell, 5 runs (10 atoms, 625 k-points): from 10 s (2 steps) to 19 s (3 steps) on 16 vCPUs, summing to 70 s.", "r²SCAN DFPT Γ-point phonons with their ground state, 3 runs (10 atoms, 625 k-points): 57 to 82 min each on 16 vCPUs, summing to 3.4 h.", "Together these used 54 vCPU-hours."]}}